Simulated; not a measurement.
{"formula": "Pb4LuSb3O13", "space_group": "R3m", "property": "spin–orbit splittings at the band edges", "method": {"name": "r²SCAN with spin–orbit coupling", "program": "dft", "known_error": "In our tests on 11 semiconductors with no atom heavier than tellurium, r²SCAN's split-off energies were typically 5% under the measured ones (in Carrier and Wei, arXiv:cond-mat/0403409), while its gaps are usually too narrow, and its spin splittings have had only one test against measurement (Sakano et al., arXiv:1205.3005)."}, "notes": ["The bands, and so the gap, were made self-consistent with spin–orbit coupling, with no atom moved.", "r²SCAN puts lutetium's filled 4f level too high, so it may form the valence top here or mix into it, where a real crystal's doesn't.", "Coordinates of k are in the reciprocal axes of the conventional cell.", "The remaining notes are on the crystal's structure and ground state.", "The gap in r²SCAN is typically 20 to 30% too narrow, by our tests.", "With spin–orbit coupling a gap in r²SCAN is usually too narrow, so it needn't be nearer the real one than the gap without."], "values": {"r²SCAN_gap_without_the_coupling_eV": 1.8, "r²SCAN_gap_with_the_coupling_eV": 1.63, "valence_top_at": "near k = (0, 0.5, 0.75)", "conduction_bottom_at": "Γ", "valence_spin_splitting_meV": 2, "valence_spin_splitting_coefficient_α_eV_Å": 0.07, "conduction_spin_splitting_meV": 0, "conduction_spin_splitting_coefficient_α_eV_Å": "under 0.05"}, "structure": {"cell": {"a": 7.536, "c": 18.54}, "sites": [["Pb", "3a", 0, 0, 0], ["Pb", "9b", 0.166, 0.834, 0.8306], ["Lu", "3a", 0, 0, 0.4973], ["Sb", "9b", 0.1672, 0.8328, 0.3305], ["O", "3a", 0, 0, 0.8768], ["O", "9b", 0.1308, 0.8692, 0.6807], ["O", "9b", 0.1444, 0.8556, 0.4348], ["O", "9b", 0.1921, 0.8079, 0.2272], ["O", "9b", 0.2019, 0.7981, 0.9797]], "relaxed_in": "r²SCAN", "starting_structure": "a guess, made by putting other elements into another crystal's structure, and relaxing or resizing it with learned potentials"}, "ground_state": {"method": "r²SCAN", "program": "dft", "energy_above_hull_meV_per_atom": 0, "magnetic_order": "none"}, "notes_on_the_results": {"notes": ["Without the coupling, neither edge is a threefold level that lies clear of the other bands, so no split-off energy is given.", "Spins at the valence edge: the band's two branches lie 2.2 meV apart. The edge lies 0.085 Å⁻¹ from the zone-boundary point k = (0, 0.5, 1), where time reversal makes them meet, and under 1 meV higher than the band there. Near that point they part by 2αk, with a linear coefficient α of 0.07 eV Å along [1 0 0] and next to nothing across it. The edge was found in a direction in which α is under 0.05 eV Å. The spins keep mostly to one axis, roughly along [1 2 −1]. Their component along it makes up 94% of their squared length, with each direction of k weighted by its splitting squared. The points that are equivalent to it, or nearly, have other axes, and over them all the share is 55%. Rashba's pattern makes up 45% of the spins' squared length, with the same weights.", "Spins at the conduction edge: the band's two branches lie within 1 meV of each other. Near Γ they have no splitting that is linear in k, or one with a coefficient under 0.05 eV Å. The fit gives about 0.026, which is too small to be resolved here."]}, "run_times": {"this_property": ["r²SCAN+SOC single point with band energies (21 atoms, 3×3×3 k-mesh, with a search for the band edges over many further k-points): 70 s on 16 vCPUs (Intel Xeon)."]}}